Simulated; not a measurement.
{"formula": "K2PuCl6", "space_group": "P-1", "property": "relaxed structure and formation energy", "method": {"name": "r²SCAN+rVV10", "program": "dft", "known_error": "On compounds of Pa to Cm in our tests, with or without rVV10, it missed over 50 measured formation enthalpies by 0.07 to 0.08 eV per atom and 147 volumes by 2.2% on average."}, "notes": ["DFT took every step of the relaxation. No distortion of lower symmetry was looked for, except any that an order of spins or orbitals brings, so the crystal may be unstable against one.", "The values with spin–orbit coupling rest on a further run, with no atom moved and the spins started along c. All the others leave it out. With Pa to Cm we haven't tested the coupling's effect on the formation energy, which can differ much between functionals.", "The hull is built from a list of measured and predicted phases of these elements, in the same method. Most of those were relaxed by a learned potential and then loosely by DFT, which in a few left the potential's cell as it was.", "In our tests the cohesive energies of Th to Cm missed by up to 1 eV per atom.", "The density takes Pu's mass number as 244.", "A label such as Cl1 counts that element's sites, in the structure's order.", "The crystal's structure is within 0.1 Å of space group C2/m.", "The formation energy is relative to bcc K, distorted δ-Pu (not its usual form, antiferromagnetic in r²SCAN+rVV10, unlike the real metal) and Cl₂ molecules.", "A real form can lie above another if it is made at high pressure or temperature. DFT can also misrank two forms, as r²SCAN puts rutile above anatase, and hcp Co above bcc.", "A partly filled 5f shell has several states in r²SCAN, and a calculation can end in one that is up to 0.1 eV per atom above the lowest, with another gap and another ranking of the magnetic orders. An order of the 5f electrons can distort a crystal far more here than it really does: in our tests it strained a cubic one by 3.5%.", "The moments on plutonium are the spins alone, without the orbital moment, which opposes the spin and is usually as large or larger. The real moments on plutonium, and their order, may be quite different, or they may vanish.", "Plutonium has no stable isotope, so this crystal is radioactive.", "r²SCAN+rVV10 can choose the wrong magnetic order, or give one to a crystal that really has none."], "caution": "Some of these results are doubtful; see the notes after them.", "values": {"formation_energy_eV_per_atom": -2.255, "energy_above_hull_meV_per_atom": 9, "cohesive_energy_eV_per_atom": 3.75, "band_gap_eV": 1.15, "gap_is_direct": false, "least_direct_gap_eV": 1.24, "density_g_per_cm3": 3.38, "volume_Å3_per_atom": 29.19, "magnetic_order": "ferromagnetic", "kind_of_order_is_decided_in_this_method": false, "net_moment_μB_per_formula_unit": 4.0, "formation_energy_with_spin_orbit_eV_per_atom": -2.271, "band_gap_with_spin_orbit_eV": 1.19, "dimensions_of_bonding": 3, "is_polar": false, "nearest_neighbours_Å": {"Pu–Cl": 2.59, "K–Cl": 3.14}, "neighbours": {"K": "9 Cl at 3.14 to 3.85 Å [3 more Cl at 4.14 to 4.20 Å]", "Pu": "6 Cl at 2.59 Å [PuCl₆ octahedron, angles 86 to 94°]", "Cl1": "1 Pu at 2.59 Å and 3 K (1 at 3.19, 1 at 3.24 and 1 at 3.85 Å)", "Cl2": "1 Pu at 2.59 Å and 3 K (1 at 3.14, 1 at 3.57 and 1 at 3.64 Å)", "Cl3": "1 Pu at 2.59 Å and 3 K (1 at 3.20, 1 at 3.25 and 1 at 3.82 Å)"}, "lowest_mixture_of_other_formulas": [{"formula": "K2PuCl5", "space_group": "Pnma", "share_of_atoms": 0.711, "formation_energy_eV_per_atom": -2.459, "structure_is_from": "the Materials Project"}, {"formula": "KCl3", "space_group": "Pnma", "share_of_atoms": 0.178, "formation_energy_eV_per_atom": -1.281, "structure_is_from": "our own calculations"}, {"formula": "PuCl4", "space_group": "C2/c", "share_of_atoms": 0.111, "formation_energy_eV_per_atom": -2.151, "structure_is_by_analogy": true}], "energy_above_that_mixture_meV_per_atom": -39}, "measured": ["The calculation began from the structure of COD 1530441 (Morss and Fujino, Journal of Solid State Chemistry 72, 338, 1988).", "Measured on K2PuCl6 (C2/m): volume 31.14 Å³/atom (diffraction)."], "structure": {"cell": {"a": 7.044, "b": 7.065, "c": 7.301, "alpha": 90.16, "beta": 118.62, "gamma": 119.75}, "sites": [["K", "2i", 0.487, 0.2503, 0.7214], ["Pu", "1a", 0, 0, 0], ["Cl", "2i", 0.0047, 0.802, 0.7042], ["Cl", "2i", 0.0826, 0.337, 0.8374], ["Cl", "2i", 0.4979, 0.2024, 0.2909]], "relaxed_in": "r²SCAN+rVV10", "before_relaxation": {"source": "a measured one from the Crystallography Open Database", "space_group": "C2/m", "cell": {"a": 12.337, "b": 7.611, "c": 7.218, "beta": 124.2}, "sites": [["K", "4i", 0.2772, 0, 0.786], ["Pu", "2a", 0, 0, 0], ["Cl", "4i", 0.2519, 0, 0.242], ["Cl", "8j", 0, 0.2595, 0.2278]]}}, "notes_on_the_results": {"notes": ["Its volume ends 6% smaller than in the measured structure from which it began, which is beyond the usual error.", "The crystal's relaxation began in space group C2/m with 9 atoms in the primitive cell, and didn't keep that symmetry.", "The crystal lies 9 meV per atom above another structure of this formula, one from Alexandria in space group P2_1/c. That structure has a formation energy of −2.264 eV per atom and 29.7 Å³ per atom, and is listed with 18 atoms in its primitive cell. On its own mesh of k-points, that structure's gap is 1.2 eV in r²SCAN+rVV10 (a full calculation may find another magnetic order, and a gap that differs by about 1 eV).", "The magnetic order is undecided, since the lowest states are too close to rank with confidence. The spins lie 7.1 Å or more apart and hardly couple, so they would be paramagnetic at all but the lowest temperatures.", "The gap depends on the order: in r²SCAN+rVV10 and on the same k-points, another state, with opposed spins and no net moment, has a gap that is 0.06 eV wider.", "The band gap is indirect, from Γ to the zone-boundary point k = (0, 0, 0.5). Both edges of the gap belong to the majority spin. The least direct gap within one spin lies at Γ. r²SCAN puts the filled 5f levels of plutonium too high and the empty ones too low, so the real gap may be much wider than r²SCAN's, as it was by 1.5 to 2 eV in our tests of three dioxides. Here k is in the reciprocal axes of the conventional cell."]}, "run_times": {"relaxation_and_ground_state": ["r²SCAN+rVV10 single point, 9 runs (9 atoms, spin-polarised): from 33 s (45 k-points, light settings) to 66 s (3×3×3 k-mesh) on 4 vCPUs (AMD EPYC), summing to 6.6 min.", "r²SCAN+rVV10 single point, 28 runs (spin-polarised): from 19 s (18 atoms, 24 k-points, light settings) to 1.8 min (18 atoms, 80 k-points) on 16 vCPUs, summing to 17 min.", "r²SCAN+rVV10 relaxation, 5 runs (spin-polarised): from 37 s (9 atoms, 45 k-points, 2 steps) to 24 min (18 atoms, 24 k-points, 24 steps) on 16 vCPUs (AMD EPYC), summing to 30 min.", "r²SCAN+rVV10 relaxation, with its SCF unconverged (18 atoms, 24 k-points, spin-polarised): 3.5 min on 16 vCPUs (Intel Xeon).", "r²SCAN+rVV10 single point with band energies, 3 runs (9 atoms, spin-polarised): from 32 s (3×3×3 k-mesh, bands at 16 k-points) to 50 s (168 k-points, bands at 113 k-points) on 16 vCPUs (AMD EPYC), summing to 1.9 min.", "r²SCAN+rVV10+SOC single point with band energies (9 atoms, 3×3×3 k-mesh, bands at 16 k-points): 95 s on 16 vCPUs (AMD EPYC).", "Together these used 15 vCPU-hours."]}}